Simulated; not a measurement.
{"formula": "SrV13O18", "space_group": "P1", "property": "vacancy", "of": {"defect": "Sr vacancy", "charge": 0}, "method": {"name": "r²SCAN+U (U = 1 eV on V) supercell, relaxed in a fixed cell", "program": "dft", "known_error": ""}, "notes": ["It is in an antiferromagnetic supercell of 128 atoms that repeats every 8.7 Å.", "In the compound the chemical potential of Sr is at most its element's, and wherever it is lower, the vacancy costs less by as much.", "Only the neutral defect was calculated, though in a crystal with a gap a charged one may cost less.", "The remaining notes are on the crystal's structure and ground state.", "In our tests on oxides, the gap in r²SCAN with a U missed measured ones by 0.5 eV on average, and was about as often too wide as too narrow.", "r²SCAN+U can choose the wrong magnetic order, or give one to a crystal that really has none.", "With a U, an order of the d orbitals can distort a crystal far more than it really does."], "structure": {"cell": {"a": 7.136, "b": 7.753, "c": 7.77, "alpha": 110.53, "beta": 107.2, "gamma": 108.67}, "sites": [["Sr", "1a", 0, 0, 0], ["V", "1a", 0.0537, 0.1978, 0.4991], ["V", "1a", 0.1024, 0.6746, 0.1858], ["V", "1a", 0.234, 0.6434, 0.584], ["V", "1a", 0.329, 0.5727, 0.943], ["V", "1a", 0.3662, 0.0501, 0.619], ["V", "1a", 0.4249, 0.5103, 0.3079], ["V", "1a", 0.4872, 0.9987, 0.989], ["V", "1a", 0.5568, 0.4887, 0.6765], ["V", "1a", 0.6064, 0.9557, 0.368], ["V", "1a", 0.6492, 0.4276, 0.052], ["V", "1a", 0.7453, 0.3729, 0.4178], ["V", "1a", 0.8635, 0.3087, 0.7937], ["V", "1a", 0.9244, 0.8115, 0.4909], ["O", "1a", 0.0399, 0.4603, 0.6765], ["O", "1a", 0.0878, 0.9371, 0.3538], ["O", "1a", 0.1522, 0.4205, 0.0463], ["O", "1a", 0.2012, 0.9016, 0.7418], ["O", "1a", 0.255, 0.3772, 0.4229], ["O", "1a", 0.3149, 0.828, 0.1012], ["O", "1a", 0.3624, 0.3302, 0.7753], ["O", "1a", 0.3889, 0.7817, 0.4429], ["O", "1a", 0.4591, 0.2623, 0.1531], ["O", "1a", 0.5135, 0.7357, 0.8428], ["O", "1a", 0.5809, 0.2197, 0.5377], ["O", "1a", 0.6148, 0.6808, 0.2202], ["O", "1a", 0.6596, 0.1625, 0.8771], ["O", "1a", 0.7246, 0.6392, 0.5692], ["O", "1a", 0.7694, 0.1123, 0.2525], ["O", "1a", 0.8339, 0.5682, 0.9308], ["O", "1a", 0.8835, 0.0635, 0.63], ["O", "1a", 0.9389, 0.5455, 0.3219]], "relaxed_in": "r²SCAN+U (U = 1 eV on V)", "starting_structure": "a calculated one from the Materials Project"}, "values": {"formation_energy_with_its_atom_put_in_its_element_eV": 4.87, "element_as": "fcc Sr (space group Fm-3m, ferromagnetic in r²SCAN, unlike the real metal; the moments lower that metal by about 8 meV per Sr atom)", "change_of_net_moment_muB": 2.0}, "ground_state": {"method": "r²SCAN+U", "program": "dft", "energy_above_hull_meV_per_atom": 4, "magnetic_order": "antiferromagnetic"}, "notes_on_the_results": {"notes": ["Relaxing moves the nearest atoms: 12 O by 0.05 to 0.19 Å outwards.", "The crystal's gap in r²SCAN+U is 0.71 eV, and the vacancy leaves no level deep in it, and no free electrons or holes.", "If Sr's charge in the crystal is +2, as was assumed, its vacancy leaves two holes. A U can hold them on single atoms, so relaxations were started with them on chosen atoms, and with none chosen. In the lowest, they go mainly to 2 V at 3.5 Å, 1 V at 4.5 Å and 1 V at 4.6 Å from the empty site. The moment within those atoms' spheres is 1.4 to 1.5 μB, against 1.7 to 1.9 in the crystal. Of the three starts, one ended in that state. The start on 1 V at 3.5 Å and 1 V at 4.8 Å ended with them on 1 V at 3.5 Å and 2 V at 4.6 Å, 0.05 eV higher, and with a net moment of 0.0 μB in the cell against the lowest's 2.0. The start with none chosen ended with them on 1 V at 3.5 Å and 3 V at 4.6 Å, 0.07 eV higher, and with a net moment of 0.0 μB in the cell against the lowest's 2.0. No start put a lone hole on a single anion. Other placements may be lower.", "One Sr lies 8.8 Å away, about as far as the supercell reaches, yet its bond to one O, which is 6.5 Å from the defect, goes from 3.00 to 2.86 Å. So the distortion may be that of the defect and its copies together, and a lone one's may differ. A learned potential (PET-OMat) gave DFT its first guess, and found no other low minimum by pushing the atoms around this vacancy. Two further starting structures for DFT had a new bond between two of the vacancy's anions. Those gave no clearly lower form. Also relaxed: the same site from a starting structure with bonded anions, 0.06 eV higher (its largest move is O's 0.17 Å).", "The remaining notes are on the crystal's structure and ground state.", "The crystal's relaxation began in space group R-3 with 32 atoms in the primitive cell, and didn't keep that symmetry."]}, "run_times": {"this_property": ["The learned potential PET-OMat, relaxations of a supercell with a vacancy (127 atoms, 1 defect position): 2.8 min on 16 vCPUs (AMD EPYC).", "r²SCAN+U relaxation in a fixed cell (127 atoms, 8 k-points, spin-polarised, 13 steps): 13 min on 16 vCPUs (AMD EPYC).", "r²SCAN+U relaxation in a fixed cell, 10 runs (8 k-points, spin-polarised): from 11 min (128 atoms, 10 steps) to 29 min (127 atoms, 29 steps) on 16 vCPUs (AMD EPYC), summing to 3.3 h.", "r²SCAN+U single point, 2 runs (64 atoms, spin-polarised): 69 s (16 k-points) and 3.9 min (72 k-points) on 16 vCPUs (AMD EPYC).", "r²SCAN+U single point, 2 runs (127 atoms, 36 k-points, spin-polarised): 11 to 12 min each on 16 vCPUs (AMD EPYC).", "Together these used 65 vCPU-hours.", "Its runs, timed or not, include those on the perfect crystal, but not any shared ones behind its element's energy."]}}